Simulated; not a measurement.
{"formula": "Pd2Ag2Bi", "space_group": "C2/m", "property": "optical response and colour of a metal", "method": {"name": "r²SCAN", "program": "dft", "known_error": "In our tests on 21 metals, its reflectance near 633 nm missed the measured one by 4 percentage points in the median, but by 19 to 28 in copper, TiN and AuAl₂, and in an earlier test by 38 in VN."}, "notes": ["The spectrum is that of independent particles, without local fields or spin–orbit coupling. The free electrons' damping isn't calculated, but taken as 0.1 eV. The transitions between bands are smeared by 0.1 eV, and their lifetimes, which would smooth peaks and dips, are left out.", "A reflectance is a flat surface's at normal incidence, and the colour is that of its mirror reflection in daylight. They and ε are means over polarisations. The film is free-standing and has that mean ε, and the sunlight is AM1.5G. The sphere is far smaller than the wavelength, and a value for a range is a mean over photon energy.", "r²SCAN puts the filled d bands of Ag too high, so any transitions from them begin too low, in a true metal by some tenths of an eV.", "The lowest plasmon is taken as the first energy at which ε₁ rises through zero with an ε₂ under 2, or under 5 if that zero is sharp."], "structure": {"cell": {"a": 8.625, "b": 4.281, "c": 6.201, "beta": 127.97}, "sites": [["Pd", "4i", 0.4016, 0, 0.2021], ["Ag", "4i", 0.1929, 0, 0.596], ["Bi", "2a", 0, 0, 0]], "relaxed_in": "r²SCAN", "starting_structure": "a calculated one from the Alexandria database"}, "values": {"unscreened_plasma_energy_of_free_electrons_eV": 5.68, "least_unscreened_plasma_energy_over_polarisations_eV": 4.53, "polarisation_of_plasmon_and_onset": "in the direction in which the crystal conducts best", "lowest_plasmon_eV": null, "interband_onset_eV": null, "reflectance_percent": {"450 nm": 51, "550 nm": 58, "633 nm": 59, "650 nm": 60}, "permittivity_at_633_nm": {"ε1": -6.2, "ε2": 17}, "interband_ε2": {"0.5 eV": 38, "0.75 eV": 38, "1 eV": 35, "1.25 eV": 26, "1.5 eV": 21, "2 eV": 16, "3 eV": 10, "5 eV": 5.7}, "plasmonic_quality_−ε1/ε2_at_633_nm": 0.37, "colour_CIELAB": {"L*": 80, "a*": -1, "b*": 6, "C*": 6}, "sunlight_absorbed_by_an_opaque_piece_percent": 36, "daylight_through_a_10_nm_film_percent": 28, "width_of_hyperbolic_range_eV": 0.0, "absorption_of_a_small_sphere_in_water_um2_per_um3": {"400 to 700 nm": 20, "700 to 1350 nm": 4.9}, "mean_interband_ε2_from_800_to_2500_nm": 32}, "ground_state": {"method": "r²SCAN", "program": "dft", "energy_above_hull_meV_per_atom": 73, "magnetic_order": "none"}, "notes_on_the_results": {"notes": ["The free electrons' plasma energy is 5.68 eV (6.7 at 8° from a, 5.6 along b and 4.5 nearly perpendicular to the ab plane). The plasmon is given for light polarised in the direction in which the crystal conducts best. That polarisation's ε₁ first rises through zero at 8.91 eV, but with an ε₂ of 2.4 that is too damped to count as a plasmon. With such a loss a zero counts only if its width is under a fifth of its energy, and this one's width is more than that energy. That polarisation has no plasmon up to 24 eV.", "For light polarised in the direction in which the crystal conducts best, the ε₂ of the transitions between bands is already over 1 at 0.3 eV, the lowest energy that is looked at, so no onset is given.", "At 633 nm, depending on the polarisation, the reflectance runs from 55 to 64%, a contrast of 9 points.", "The absorption of a small sphere of it in water has no strong, clear peak between 0.5 and 5 eV, but rises to 85 μm² per μm³ by 5 eV. The sphere's plasmon needs ε₁ near −3.5 and a small ε₂."]}, "run_times": {"this_property": ["r²SCAN single point with independent-particle optics (5 atoms, 672 k-points, 336-point k-mesh for the optics, 84 bands, k·p interpolation between the k-points): 2.0 min on 4 vCPUs (AMD EPYC)."]}}